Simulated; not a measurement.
{"formula": "Mg2Mn3O8", "space_group": "C2/m", "property": "infrared spectrum", "method": {"name": "r²SCAN+U (U = 1.7 eV on Mn), from the harmonic vibrations at Γ and the Born charges, with those charges from Berry phases, and with the electronic permittivity in HSE06", "program": "dft", "known_error": "In our tests of r²SCAN on 200 measured infrared and Raman lines of 41 crystals, half of the frequencies were within 1.6% and nine in ten within 7%, soft ones worst, but no intensity was compared with a measurement; none of those tests was on a magnet."}, "notes": ["In our tests HSE06's electronic permittivity was 5% below the measured one in MnO, and 7 to 25% below PBEsol+U's in four oxides.", "By symmetry, the optical modes are 10Ag + 8Bg, seen in Raman spectra alone; and 7Au + 11Bu, seen in infrared spectra alone.", "Only a few kinds of bond are examined in naming a mode's motion, so it may also stretch others.", "The magnetic order has less symmetry than the atoms, and the modes are averaged over its domains, so any splitting that it causes is left out.", "The lines are at their harmonic, transverse frequencies. Stability away from Γ wasn't calculated. Intensities are areas, averaged over directions and for a mole of the formula as it's written. A relative one has the largest as 100, and is null where symmetry forbids the line. Brackets give the direction of the field that is absorbed. Only the main shares of the kinetic energy are given.", "The remaining notes are on the crystal's structure and ground state.", "In our tests on oxides, the gap in r²SCAN with a U missed measured ones by 0.5 eV on average, and was about as often too wide as too narrow.", "r²SCAN+U can choose the wrong magnetic order, or give one to a crystal that really has none."], "caution": "Some of these results are doubtful; see the notes after them.", "structure": {"cell": {"a": 10.092, "b": 5.678, "c": 4.829, "beta": 107.95}, "sites": [["Mg", "4i", 0.279, 0, 0.8577], ["Mn", "2a", 0, 0, 0], ["Mn", "4h", 0, 0.2604, 0.5], ["O", "4i", 0.1036, 0, 0.4016], ["O", "4i", 0.3932, 0, 0.5777], ["O", "8j", 0.1133, 0.2268, 0.8921]], "relaxed_in": "r²SCAN+U (U = 1.7 eV on Mn)", "starting_structure": "a calculated one from the Materials Project"}, "values": {"infrared_active_lines": 18, "strongest_line_cm-1": 457, "its_intensity_km_per_mol": 2237, "total_intensity_km_per_mol": 11479, "highest_polar_longitudinal_frequency_cm-1": 759, "lines": [{"frequency_cm-1": 230, "symmetry": "Bg", "relative_intensity": null, "raman_active": true, "kinetic_energy": "Mn 61%, Mg 21%, O 18%"}, {"frequency_cm-1": 232, "symmetry": "Ag", "relative_intensity": null, "raman_active": true, "kinetic_energy": "Mg 81%, O 17%"}, {"frequency_cm-1": 243, "symmetry": "Bu (⊥ b)", "relative_intensity": 11, "raman_active": false, "kinetic_energy": "Mn 46%, Mg 36%, O 19%"}, {"frequency_cm-1": 246, "symmetry": "Bu (⊥ b)", "relative_intensity": 11, "raman_active": false, "kinetic_energy": "Mg 47%, Mn 31%, O 22%"}, {"frequency_cm-1": 246, "symmetry": "Au (∥ b)", "relative_intensity": 0, "raman_active": false, "kinetic_energy": "Mg 52%, Mn 35%"}, {"frequency_cm-1": 274, "symmetry": "Bg", "relative_intensity": null, "raman_active": true, "kinetic_energy": "Mn 56%, O 30%"}, {"frequency_cm-1": 287, "symmetry": "Ag", "relative_intensity": null, "raman_active": true, "kinetic_energy": "O 49%, Mg 48%"}, {"frequency_cm-1": 305, "symmetry": "Ag", "relative_intensity": null, "raman_active": true, "kinetic_energy": "Mg 53%, O 40%"}, {"frequency_cm-1": 312, "symmetry": "Bu (⊥ b)", "relative_intensity": 26, "raman_active": false, "kinetic_energy": "Mg 47%, O 30%, Mn 23%"}, {"frequency_cm-1": 326, "symmetry": "Au (∥ b)", "relative_intensity": 8, "raman_active": false, "kinetic_energy": "Mn 64%, Mg 25%"}, {"frequency_cm-1": 329, "symmetry": "Bg", "relative_intensity": null, "raman_active": true, "kinetic_energy": "O 58%, Mn 26%, Mg 16%"}, {"frequency_cm-1": 348, "symmetry": "Bu (⊥ b)", "relative_intensity": 14, "raman_active": false, "kinetic_energy": "O 51%, Mg 28%, Mn 21%"}, {"frequency_cm-1": 366, "symmetry": "Bg", "relative_intensity": null, "raman_active": true, "kinetic_energy": "Mg 43%, O 36%, Mn 21%"}, {"frequency_cm-1": 378, "symmetry": "Au (∥ b)", "relative_intensity": 0, "raman_active": false, "kinetic_energy": "O 94%"}, {"frequency_cm-1": 402, "symmetry": "Bu (⊥ b)", "relative_intensity": 38, "raman_active": false, "kinetic_energy": "O 70%, Mn 25%"}, {"frequency_cm-1": 428, "symmetry": "Ag", "relative_intensity": null, "raman_active": true, "kinetic_energy": "Mn 58%, O 28%"}, {"frequency_cm-1": 455, "symmetry": "Bg", "relative_intensity": null, "raman_active": true, "kinetic_energy": "O 95%", "motion": "stretches Mn–O"}, {"frequency_cm-1": 457, "symmetry": "Au (∥ b)", "relative_intensity": 100, "raman_active": false, "kinetic_energy": "O 80%, Mn 20%", "motion": "stretches Mn–O"}, {"frequency_cm-1": 458, "symmetry": "Ag", "relative_intensity": null, "raman_active": true, "kinetic_energy": "O 98%"}, {"frequency_cm-1": 460, "symmetry": "Bu (⊥ b)", "relative_intensity": 72, "raman_active": false, "kinetic_energy": "Mn 56%, O 41%", "motion": "stretches Mn–O"}, {"frequency_cm-1": 480, "symmetry": "Bu (⊥ b)", "relative_intensity": 16, "raman_active": false, "kinetic_energy": "O 70%, Mn 29%", "motion": "stretches Mn–O"}, {"frequency_cm-1": 491, "symmetry": "Bg", "relative_intensity": null, "raman_active": true, "kinetic_energy": "O 79%, Mn 17%", "motion": "stretches Mn–O"}, {"frequency_cm-1": 510, "symmetry": "Au (∥ b)", "relative_intensity": 90, "raman_active": false, "kinetic_energy": "O 83%, Mn 16%", "motion": "stretches Mn–O"}, {"frequency_cm-1": 518, "symmetry": "Ag", "relative_intensity": null, "raman_active": true, "kinetic_energy": "O 97%", "motion": "stretches Mn–O"}, {"frequency_cm-1": 531, "symmetry": "Bg", "relative_intensity": null, "raman_active": true, "kinetic_energy": "O 92%", "motion": "stretches Mn–O"}, {"frequency_cm-1": 535, "symmetry": "Bu (⊥ b)", "relative_intensity": 43, "raman_active": false, "kinetic_energy": "O 95%", "motion": "stretches Mn–O"}, {"frequency_cm-1": 565, "symmetry": "Ag", "relative_intensity": null, "raman_active": true, "kinetic_energy": "O 88%"}, {"frequency_cm-1": 572, "symmetry": "Au (∥ b)", "relative_intensity": 11, "raman_active": false, "kinetic_energy": "O 86%", "motion": "stretches Mn–O"}, {"frequency_cm-1": 594, "symmetry": "Bu (⊥ b)", "relative_intensity": 24, "raman_active": false, "kinetic_energy": "O 68%, Mn 29%", "motion": "stretches Mn–O"}, {"frequency_cm-1": 613, "symmetry": "Ag", "relative_intensity": null, "raman_active": true, "kinetic_energy": "O 89%", "motion": "stretches Mn–O"}, {"frequency_cm-1": 623, "symmetry": "Bu (⊥ b)", "relative_intensity": 6, "raman_active": false, "kinetic_energy": "O 86%", "motion": "stretches Mn–O"}, {"frequency_cm-1": 629, "symmetry": "Bg", "relative_intensity": null, "raman_active": true, "kinetic_energy": "O 92%", "motion": "stretches Mn–O"}, {"frequency_cm-1": 632, "symmetry": "Au (∥ b)", "relative_intensity": 9, "raman_active": false, "kinetic_energy": "O 94%", "motion": "stretches Mn–O"}, {"frequency_cm-1": 659, "symmetry": "Ag", "relative_intensity": null, "raman_active": true, "kinetic_energy": "O 98%", "motion": "stretches Mn–O"}, {"frequency_cm-1": 674, "symmetry": "Bu (⊥ b)", "relative_intensity": 32, "raman_active": false, "kinetic_energy": "O 72%, Mn 28%", "motion": "stretches Mn–O"}, {"frequency_cm-1": 706, "symmetry": "Ag", "relative_intensity": null, "raman_active": true, "kinetic_energy": "O 93%", "motion": "stretches Mn–O"}]}, "ground_state": {"method": "r²SCAN+U", "program": "dft", "energy_above_hull_meV_per_atom": 6, "magnetic_order": "antiferromagnetic"}, "notes_on_the_results": {"notes": ["The second strongest line, at 510 cm⁻¹, is 90% as strong as the strongest, so a small error could make them change places.", "The Born charges, as means over directions and each element's atoms, are 2.40 for Mg, 3.84 for Mn and −2.04 for O. A line's dipole needn't follow from the mean Born charges, since their principal values run from 1.98 to 3.14 for Mg, from 1.50 to 6.27 for Mn and from −3.41 to −0.84 for O.", "The remaining notes are on the crystal's structure and ground state.", "The crystal lies 6 meV per atom above another structure of this formula, one built by analogy with a form of Ca₂Pt₃O₈, in space group R-3m."]}, "run_times": {"this_property": ["r²SCAN+U finite-difference Γ-point phonons with their ground state (26 atoms, 60 k-points, spin-polarised): 8.2 min on 16 vCPUs (AMD EPYC).", "r²SCAN+U single point with Berry-phase polarisation, 40 runs (26 atoms, 90 k-points, spin-polarised): 16 to 49 s each on 16 vCPUs, summing to 23 min.", "HSE06 single point (26 atoms, 18 k-points, spin-polarised): 29 s on 16 vCPUs (AMD EPYC).", "HSE06 DFPT permittivity and Born charges with their ground state (26 atoms, 18 k-points, further k-points of its own for the field's response, spin-polarised): 11 min on 32 vCPUs (Intel Xeon).", "Together these used 14 vCPU-hours."]}}